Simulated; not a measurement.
{"step": "Ti(CH3)Cl3* → Ti(CH3)Cl2* + Cl*", "face": "Ti₅Si₃(0001)", "about": "Part of a network of reactions for the thermal atomic layer deposition of Ti5Si3 on itself. The slab was cut from the crystal at rev-vdW-DF2's lattice (a = 7.444, c = 5.105 Å), and is 7.7 Å thick, with its lowest 53% of atoms held and Si and Ti outermost. In rev-vdW-DF2 it had the lowest surface energy of 13 endings of 3 low-index faces that aren't polar, each in its smallest cell, at chemical potentials midway between those of the film's equilibria with its two neighbouring solids. It's a magnet in rev-vdW-DF2, with up to 0.3 μB on an atom, and the learned potentials that proposed its structures take no spin. In rev-vdW-DF2's tests of this slab with Cl, CO and an adatom, a finer k-mesh than the energies' moved an energy of adsorption by up to 0.005 eV (0.2%), and more held layers by 0.08 eV (3.8%), where the percentages are of those energies' mean size. The moments lie in the slab's held underside, and the calculated crystal has none. They vary by a few μB a cell with the method and the k-mesh, at little cost in energy. r²SCAN+rVV10 would make the clean slab a stronger magnet, and 10 meV an atom lower than without spin, but that state isn't used.", "method": "Plane-wave PAW DFT in our DFT code. rev-vdW-DF2 made the structures and vibrations, from starts that learned potentials proposed, and r²SCAN+rVV10, optB88-vdW and RPBE are single points on those structures. optB88-vdW is close kin to rev-vdW-DF2, so their agreement shows little, and RPBE has no dispersion, so it binds large fragments too weakly. A star marks what is adsorbed. Each fragment is alone in its cell on a clean face, where a film that grows is crowded and rough. Energies are electronic, with no zero-point energy unless they say so. The slab is Ti54Si36, with its lowest 48 atoms held, in a cell of 1.44 nm² by 25 Å, with a dipole correction. Its k-mesh is 2×2 shifted for structures and 3×3 shifted for energies, which are extrapolated from a Gaussian smearing of 0.2 eV. Each energy had a search for lower electronic states. rev-vdW-DF2's also tested for a magnet, and the other methods have spin only where it found one. Wavenumbers are with the slab held still, so by the reduced mass the stretch of a bond to one of its atoms is too low, by up to about half where that atom is much the lighter. Reactants and products are each at their lowest found, and apart, from runs that aren't among those timed here. For a metal complex that any cycle doses, a whole silane, H2, O2, O3 and N2O, that is only among the forms in which it lands from the gas. Free molecules and solids were relaxed in rev-vdW-DF2 too, in cells and meshes of their own, and each method has one cutoff for them and the slab. Atoms count as bonded within 1.22 times the sum of their covalent radii plus 0.1 Å, and hollows of different stacking aren't told apart.", "search": "The learned potential PET-MAD began 18 scans and 40 guesses with the bonds half made, and refined the lowest, which it also tried at 24 other places. Another learned potential climbed from 32 copies of the lowest tops. DFT tried 1 of the lowest paths, and a lower one may exist. Moves between sites and conformers are taken to be faster than the step. One calculator jumped between all these structures, which is the likely cause of any warning on its trajectory's energy.", "known_errors": ["Against 15 barriers of small molecules on Ru, Rh, Ir and NiAl, derived from measurements (three are those of functionals that match molecular beams, one of them RPBE), the mean absolute error was 0.41 eV (46% of the mean size) in rev-vdW-DF2, 0.50 (55%) in r²SCAN+rVV10, 0.35 (39%) in optB88-vdW and 0.16 (18%) in RPBE. On average rev-vdW-DF2 put the 7 from the gas 0.56 eV (77%) too low, the 5 splittings on the surface 0.29 eV (31%) too low and the 3 recombinations 0.28 eV (22%) too high. In rev-vdW-DF2, 29 differences between them of over 0.2 eV (0.87 on average) were 58% off, and 86% had the right sign. So rev-vdW-DF2 missed our pass mark (0.2 eV and 25%, with differences under 50% off and 85% right in sign). RPBE met it. Trends between faces are barely tested. No measured case had a halogen, a precursor or a large ligand, or was on Mo or a silicide.", "In all 26 whole reactions that were checked against tabulated enthalpies (of metal halides, carbonyls and RuO₄), all four methods put the way from the gaseous precursor to the film too far uphill, by a mean 1.6 to 1.9 eV a molecule (47% to 57% of the mean size). Their spread doesn't show this error, and how it's shared among the steps is unknown.", "A random 162 steps were searched again on PET-MAD alone, about three times as hard and from another seed. In rev-vdW-DF2 its top was over 0.1 eV lower (about 14% of a typical barrier) in 24, and that much higher in 11. Only 10 of the lower ones were converged saddles that lead to the products, and those were at most 0.5 eV lower.", "As a test of the program alone, VASP made r²SCAN+rVV10 single points on the same structures for 1099 steps of smaller fragments without spin. Its barriers differed from our DFT code's by a mean 0.004 eV (0.6% of their mean size), and by at most 0.03."], "outcome": "The top is a saddle that was converged on DFT's forces, with a negative curvature along its mode. DFT relaxations from its two sides gave the structures before and after it. Those could stop at 0.05 eV/Å, so either may be a shelf and no true minimum.", "top_above_the_reactants_eV": {"rev-vdW-DF2": 0.13, "r²SCAN+rVV10": 0.13, "optB88-vdW": 0.13, "RPBE": 0.17, "range": "0.04 eV, 29% of their mean size (0.00 eV without RPBE)"}, "top_above_the_free_molecule_eV": {"rev-vdW-DF2": -2.74, "r²SCAN+rVV10": -2.87, "optB88-vdW": -2.7, "RPBE": -1.22, "range": "1.65 eV, 69% of their mean size (0.17 eV without RPBE)", "signs": "agree"}, "reaction_energy_eV": {"rev-vdW-DF2": -1.91, "r²SCAN+rVV10": -1.98, "optB88-vdW": -1.83, "RPBE": -1.64, "range": "0.34 eV, 18% of their mean size (0.15 eV without RPBE)", "signs": "agree"}, "rates": {"about": "By transition-state theory, at kT/h over the highest in free energy of the top and the two sides, with no tunnelling, diffusion or count of equivalent paths. Where two fragments meet, a constant is per site, and is to be multiplied by both coverages. The adsorbate's atoms vibrate harmonically on a rigid slab, with imaginary modes and those under 50 cm⁻¹ raised to that, which understates the entropy of what is loosely bound.", "°C": [200, 300, 400], "forward": {"rev-vdW-DF2_zero_point_change_to_the_top_eV": -0.03, "rev-vdW-DF2_prefactor_over_the_top_at_300_°C_per_s": "4.1e+12", "log10_rate_constant_per_s": {"rev-vdW-DF2": [11.5, 11.7, 11.9], "r²SCAN+rVV10": [11.4, 11.7, 11.8], "optB88-vdW": [11.5, 11.7, 11.9], "RPBE": [11.1, 11.3, 11.6], "range": [0.4, 0.4, 0.3], "range_without_RPBE": [0.1, 0.0, 0.1]}}, "backward": {"rev-vdW-DF2_zero_point_change_to_the_top_eV": 0.02, "rev-vdW-DF2_prefactor_over_the_top_at_300_°C_per_s": "5.0e+12", "log10_rate_constant_per_s": {"rev-vdW-DF2": [-9.2, -5.3, -2.7], "r²SCAN+rVV10": [-10.0, -6.0, -3.2], "optB88-vdW": [-8.3, -4.7, -2.1], "RPBE": [-6.7, -3.3, -1.0], "range": [3.3, 2.7, 2.2], "range_without_RPBE": [1.7, 1.3, 1.1]}}, "from_the_gas": {"about": "Of an ideal gas that is trapped at every collision, and then either leaves or takes this step, on 15 sites a nm².", "collisions_per_site_and_s_at_10_Pa": [6200.0, 5600.0, 5200.0], "log10_chance_per_collision": {"rev-vdW-DF2": [0.0, 0.0, 0.0], "r²SCAN+rVV10": [0.0, 0.0, 0.0], "optB88-vdW": [0.0, 0.0, 0.0], "RPBE": [0.0, 0.0, 0.0], "range": [0.0, 0.0, 0.0], "range_without_RPBE": [0.0, 0.0, 0.0]}}}, "in_rev-vdW-DF2": {"apart": {"Ti(CH3)Cl3*": "Ti to 3 Si and 4 Ti; Cl to 1 Ti (×3)", "Ti(CH3)Cl2*": "Ti to 3 Si and 4 Ti; C to 1 Ti; Cl to 1 Ti (×2)", "Cl*": "Cl to 3 Ti"}, "along_the_path": {"before": {"eV_against_the_top_on_the_structures_mesh": -0.11, "parting_Ti1–Cl7_Å": 2.46, "bonded": "Ti to 3 Si and 4 Ti; Cl to 1 Ti (×3)"}, "top": {"eV_against_the_top_on_the_structures_mesh": 0.0, "parting_Ti1–Cl7_Å": 2.68, "bonded": "Ti to 3 Si and 4 Ti; Cl to 1 Ti (×3)"}, "after": {"eV_against_the_top_on_the_structures_mesh": -1.88, "parting_Ti1–Cl7_Å": 4.43, "bonded": "Ti to 3 Si and 4 Ti; C to 1 Ti; Cl to 1 Ti (×2); Cl to 3 Ti"}}, "at_the_top": {"bonds_to_the_slab_Å": {"Ti1–Si(s)": [2.78, 2.97, 3.06], "Ti1–Ti(s)": [2.89, 3.26, 3.29, 3.32], "Cl6–Ti(s)": [2.37], "Cl7–Ti(s)": [2.36], "Cl8–Ti(s)": [2.38]}, "own_bonds_Å": {"Ti1–C2": 2.15, "C2–H3": 1.1, "C2–H4": 1.11, "C2–H5": 1.1, "Ti1–Cl6": 2.49, "Ti1–Cl7": 2.68, "Ti1–Cl8": 2.46}, "bader_charge_e": -0.72, "bader_charges_e": {"Ti1": 1.55, "C2": -0.35, "H3": 0.01, "H4": -0.01, "H5": 0.0, "Cl6": -0.63, "Cl7": -0.66, "Cl8": -0.63}, "work_function_eV": {"clean": 4.54, "with_it": 4.8}, "d_band_centre_of_the_bonded_atoms_when_clean_eV": 1.02, "moment_of_the_cell_μB": {"clean": 2.07, "with_it": 1.52}, "largest_move_of_a_slab_atom_Å": 0.29, "wavenumbers_cm-1": "54i 68 77 79 89 110 155 162 194 212 224 257 271 279 330 435 533 652 1101 1360 1400 2904 3011 3048", "structure_Å": "Ti1 0.00 0.00 1.68; C2 0.15 -0.37 3.79; H3 0.47 0.52 4.35; H4 0.94 -1.14 3.85; H5 -0.78 -0.76 4.22; Cl6 2.07 1.24 2.31; Cl7 -1.22 -2.34 2.11; Cl8 -1.82 1.51 2.38; Ti(s) 0.05 0.12 -1.21; Ti(s) -2.15 1.95 0.06; Ti(s) 2.62 1.10 0.01; Ti(s) -0.53 -2.66 -0.13; Si(s) -2.15 -0.62 -0.28; Si(s) 0.33 2.43 -0.15; Si(s) 1.78 -1.33 0.01"}}, "doubts": ["Some of these results are doubtful; see the notes after them."], "notes_on_the_results": {"doubts": ["Ti(CH3)Cl3* has no spin in r²SCAN+rVV10, which would make the slab a stronger magnet. Its energy includes rev-vdW-DF2's change with spin less the clean slab's, of -0.03 eV.", "Ti(CH3)Cl3* had the program's warning on its electronic state: unconfirmed state.", "Ti(CH3)Cl2* has no spin in r²SCAN+rVV10, which would make the slab a stronger magnet. Its energy includes rev-vdW-DF2's change with spin less the clean slab's, of -0.03 eV.", "Ti(CH3)Cl2* had the program's warning on its electronic state: unconfirmed state.", "Cl* has no spin in r²SCAN+rVV10, which would make the slab a stronger magnet. Its energy includes rev-vdW-DF2's change with spin less the clean slab's, of -0.03 eV.", "Cl* had the program's warning on its electronic state: unconfirmed state.", "The top has no spin in r²SCAN+rVV10, which would make the slab a stronger magnet. Its energy includes rev-vdW-DF2's change with spin less the clean slab's, of -0.02 eV.", "The top had the program's warning on its electronic state: changed order, unconfirmed state.", "On PET-MAD the molecule broke as it landed in 39 of 112 tries, so it probably also has a faster way to split than this one."]}, "run_times": ["a search for a fragment's poses with the learned potential PET-MAD (98 atoms): 937 s on 16 vCPUs (Intel Xeon).", "a search for a step's saddles with the learned potential PET-MAD (98 atoms): 1,268 s on 16 vCPUs (AMD EPYC).", "rev-vdW-DF2 search for a saddle and its ends in our DFT code, with the learned potential PET-MAD choosing the steps (98 atoms): 6,272 s on 16 vCPUs (Intel Xeon).", "rev-vdW-DF2 relaxation of a slab in our DFT code (90 atoms): 360 s on 16 vCPUs (AMD EPYC).", "rev-vdW-DF2 single point on a slab in our DFT code, with a search for lower electronic states, 5 runs (90 to 98 atoms): 38 to 9,352 s each on 16 vCPUs (AMD EPYC, Intel Xeon).", "r²SCAN+rVV10 single point on a slab in our DFT code, with a search for lower electronic states, 2 runs (90 to 98 atoms): 187 to 334 s each on 16 vCPUs (AMD EPYC, Intel Xeon).", "optB88-vdW single point on a slab in our DFT code, with a search for lower electronic states, 2 runs (90 to 98 atoms): 889 to 1,316 s each on 16 vCPUs (AMD EPYC).", "RPBE single point on a slab in our DFT code, with a search for lower electronic states, 2 runs (90 to 98 atoms): 1,175 to 2,841 s each on 16 vCPUs (AMD EPYC, Intel Xeon).", "searches for saddles and their ends with a learned potential, and not DFT (98 atoms): 38 s on one shared H100.", "rev-vdW-DF2 force constants of an adsorbate by finite differences in our DFT code, 2 runs (98 atoms): 1,720 to 2,937 s each on 16 vCPUs (Intel Xeon)."]}